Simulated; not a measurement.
{"formula": "Ca4Mg3Ir2", "space_group": "C2/m", "property": "orbital make-up of the electronic states", "method": {"name": "r²SCAN, with Löwdin's projections of the states", "program": "our DFT code", "known_error": "In our tests on 61 crystals, our DFT code and VASP agreed within 0.05 eV on a centre and 1 point on a share nine times in ten, but another choice of orbitals often changes a share by 10 to 60% of itself, and typically moves a centre by 0.1 eV, or by 0.3 for an early metal's d and 0.7 for a metal's p."}, "notes": ["Our DFT code projects the states on free atoms' orbitals, made orthogonal by Löwdin's method, and our own script averages over energy, so counts and shares are approximate.", "A shell's centre is the mean energy of the middle 80% of its filled states, over all its element's atoms, and its marks are the means around their 10% and 90% points. Its count includes its share of the bonds, so a formally empty shell has one too.", "Energies are from the Fermi level, and states are counted down to −12 eV. A shell may have gaps between its marks, so its centre is a mean and needn't be a level. Weight in a distant band can pull a mark far out, and the centre too.", "Densities of states are of both spins, and are converged to about 5%, except beside narrow peaks and in dips. Those at the Fermi level are averaged over about 0.1 eV, so beside a steep edge they take in its tail.", "The empty d shell of Ca is projected on for the shares, and not for the counts.", "The d shell of Ca is wide enough to take in part of the neighbours' states, so its weight at the Fermi level can be too high.", "These states are calculated without spin–orbit coupling, which would split Ir 5d."], "caution": "Some of these results are doubtful; see the notes after them.", "values": {"filled_shells": {"Ir 5d": {"electrons_per_atom": 8.9, "centre_eV": -1.95, "lower_mark_eV": -2.8, "upper_mark_eV": -1.1}}, "states_at_the_fermi_level_per_eV_per_atom": 0.53, "mean_states_per_eV_per_atom_in_ranges_from_the_fermi_level": {"−1.5 to 0 eV": 0.65, "−0.3 to 0 eV": 0.6, "0 to 0.3 eV": 0.46, "0 to 1.5 eV": 0.54}, "shares_at_the_fermi_level_percent": {"Ca 3d": 38, "Ir 5d": 13, "the rest": 49}, "states_at_the_fermi_level_per_eV_per_atom_of_its_element": {"Ca 3d": 0.45, "Ir 5d": 0.32}}, "structure": {"cell": {"a": 15.838, "b": 4.234, "c": 7.485, "beta": 109.65}, "sites": [["Ca", "4i", 0.2268, 0, 0.1623], ["Ca", "4i", 0.4205, 0, 0.6592], ["Mg", "2a", 0, 0, 0], ["Mg", "4i", 0.094, 0, 0.7222], ["Ir", "4i", 0.4007, 0, 0.0559]], "relaxed_in": "r²SCAN", "starting_structure": "a calculated one from the Alexandria database"}, "ground_state": {"method": "r²SCAN", "program": "our DFT code", "energy_above_hull_meV_per_atom": 45, "magnetic_order": "none"}, "notes_on_the_results": {"notes": ["Within 1.5 eV of the Fermi level the density of states, per eV and atom and averaged over about 0.1 eV, is highest (1.19) at −1.35 eV. It stays above half of that from −2.93 to −1.07 eV, which reaches beyond those 1.5 eV. Within 1.5 eV of the Fermi level it is lowest (0.41) at −0.80 eV.", "The rest of the states lies in shells that aren't named, such as most elements' outer s, or in no orbital, as between the atoms. At the Fermi level it is so large that the named shells are a poor description. Most metals' empty p shells aren't projected on, so their neighbours' counts and shares take in part of that weight."]}, "run_times": {"this_property": ["Our DFT code, r²SCAN single point with density of states, 2 runs (9 atoms, 405 k-points, 2,560-point k-mesh for the density of states): 52 to 57 s each on 16 vCPUs (AMD EPYC).", "Of these, the runs added for the analysis of the shells (methods run: r²SCAN) used 15 vCPU-minutes.", "Of these, the runs added for the analysis of the Fermi level (methods run: r²SCAN) used 14 vCPU-minutes.", "A calculation may also rest on runs that weren't added for it."]}}